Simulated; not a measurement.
{"formula": "Pb2ThCl8", "space_group": "Cm", "property": "spin–orbit splittings at the band edges", "method": {"name": "r²SCAN with spin–orbit coupling", "program": "dft", "known_error": "In our tests on 11 semiconductors with no atom heavier than tellurium, r²SCAN's split-off energies were typically 5% under the measured ones (in Carrier and Wei, arXiv:cond-mat/0403409), while its gaps are usually too narrow, and its spin splittings have had only one test against measurement (Sakano et al., arXiv:1205.3005)."}, "notes": ["The bands, and so the gap, were made self-consistent with spin–orbit coupling, with no atom moved.", "Coordinates of k are in the reciprocal axes of the conventional cell.", "The remaining notes are on the crystal's structure and ground state.", "Without spin–orbit coupling, the gap in r²SCAN+rVV10 of a halide of Tl or Pb is typically about 10% too narrow.", "With spin–orbit coupling a gap in r²SCAN+rVV10 is usually too narrow, so it needn't be nearer the real one than the gap without."], "structure": {"cell": {"a": 8.482, "b": 12.889, "c": 6.088, "beta": 117.36}, "sites": [["Pb", "4b", 0, 0.1856, 0], ["Th", "2a", 0.4975, 0, 0.7489], ["Cl", "2a", 0.1629, 0, 0.3263], ["Cl", "2a", 0.8174, 0, 0.7046], ["Cl", "4b", 0.2286, 0.3725, 0.1486], ["Cl", "4b", 0.2885, 0.1259, 0.8912], ["Cl", "4b", 0.4925, 0.1886, 0.5365]], "relaxed_in": "r²SCAN+rVV10", "starting_structure": "a calculated one from the Alexandria database"}, "values": {"r²SCAN_gap_without_the_coupling_eV": 3.65, "r²SCAN_gap_with_the_coupling_eV": 3.14, "valence_top_at": "near k = (0.67, 0, −0.04)", "conduction_bottom_at": "near k = (0.32, 0.01, 0.1)", "valence_spin_splitting_meV": 3, "conduction_spin_splitting_meV": 61}, "ground_state": {"method": "r²SCAN+rVV10", "program": "dft", "energy_above_hull_meV_per_atom": 40, "magnetic_order": "none"}, "notes_on_the_results": {"notes": ["Without the coupling, neither edge is a threefold level that lies clear of the other bands, so no split-off energy is given.", "Spins at the valence edge: the band's two branches lie 3.2 meV apart. The edge is a valley away from the k-points at which time reversal makes them meet, so it has no linear coefficient. Of such points the band comes nearest to the edge at the zone-boundary point k = (0, 1, 0.5), 60 meV lower, near which its branches part by 2αk, with α of 0.11 eV Å along [0 1 0] and next to nothing across it.", "Spins at the conduction edge: the band's two branches lie 61 meV apart, with their spins along [0 1 0]. The edge is a valley away from the k-points at which time reversal makes them meet, so it has no linear coefficient. Of such points the band comes nearest to the edge at the zone-boundary point k = (0, 0, 0.5), 60 meV higher, near which its branches part by 2αk, with α of 0.34 eV Å along [2 0 1], 0.09 along [0 1 0], and next to nothing at right angles to both."]}, "run_times": {"this_property": ["r²SCAN single point, 2 runs (11 atoms): 19 s (36 k-points) and 43 s (150 k-points) on 4 vCPUs (Intel Xeon).", "r²SCAN single point with band energies, 3 runs (11 atoms, 36 k-points): from 13 s (bands at 95 k-points) to 21 s (bands at 84 k-points) on 16 vCPUs (Intel Xeon), summing to 48 s.", "r²SCAN+SOC single point with band energies (11 atoms, 36 k-points, with a search for the band edges over many further k-points): 80 s on 16 vCPUs (Intel Xeon).", "Together these used 38 vCPU-minutes."]}}